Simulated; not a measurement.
{"formula": "In3HfF7", "space_group": "Cm", "property": "relaxed structure and formation energy", "method": {"name": "r²SCAN+rVV10", "program": "dft", "known_error": "On layered crystals in our tests, it missed measured formation enthalpies by 0.08 eV per atom and volumes by 1.9% on average; but in 131 F-rich crystals, r²SCAN+rVV10, mostly without a U, made every volume smaller than the measured one, by 6% on average. Its competing phases and elements may have used any of our builds. Put on one zero, their energies agreed within 0.13 meV per atom in nine of ten, but about one magnetic run in fifty ended in another state."}, "notes": ["The values with spin–orbit coupling rest on a further run, with no atom moved. All the others leave it out.", "The hull is built from a list of measured and predicted phases of these elements, in the same method. Most of those were relaxed by a learned potential and then loosely by DFT, which in a few left the potential's cell as it was.", "In our tests the cohesive energies of 22 transition metals missed by 0.4 eV per atom on average, and a compound carries its elements' errors in proportion.", "A label such as In1 counts that element's sites, in the structure's order.", "The formation energy is relative to fcc In, hcp Hf and F₂ molecules.", "Our list of phases has no other structure of this formula, so none was compared.", "The gap of a halide in r²SCAN+rVV10 is typically 25 to 35% too narrow, by our tests."], "caution": "Some of these results are doubtful; see the notes after them.", "structure": {"cell": {"a": 8.211, "b": 8.027, "c": 6.977, "beta": 115.27}, "sites": [["In", "2a", 0, 0, 0], ["In", "4b", 0.0123, 0.2337, 0.542], ["Hf", "2a", 0.5327, 0, 0.0982], ["F", "2a", 0.0097, 0, 0.3316], ["F", "2a", 0.397, 0, 0.2818], ["F", "2a", 0.6874, 0, 0.9435], ["F", "4b", 0.1852, 0.3203, 0.301], ["F", "4b", 0.3748, 0.1794, 0.9224]], "relaxed_in": "r²SCAN+rVV10", "before_relaxation": {"source": "a calculated one from the Alexandria database", "space_group": "Cm", "cell": {"a": 8.761, "b": 8.632, "c": 7.016, "beta": 119.67}, "sites": [["In", "2a", 0, 0, 0], ["In", "4b", 0.0244, 0.2356, 0.5301], ["Hf", "2a", 0.5156, 0, 0.057], ["F", "2a", 0.0337, 0, 0.3462], ["F", "2a", 0.3657, 0, 0.2026], ["F", "2a", 0.675, 0, 0.9282], ["F", "4b", 0.1603, 0.3323, 0.2749], ["F", "4b", 0.3639, 0.166, 0.8497]]}}, "values": {"formation_energy_eV_per_atom": -2.823, "energy_above_hull_meV_per_atom": 85, "cohesive_energy_eV_per_atom": 4.72, "band_gap_eV": 2.4, "gap_is_direct": false, "least_direct_gap_eV": 2.89, "density_g_per_cm3": 5.24, "volume_Å3_per_atom": 18.9, "magnetic_order": "none", "formation_energy_with_spin_orbit_eV_per_atom": -2.817, "band_gap_with_spin_orbit_eV": 2.38, "least_direct_gap_with_spin_orbit_eV": 2.87, "dimensions_of_bonding": 2, "is_polar": true, "nearest_neighbours_Å": {"Hf–F": 1.97, "In–F": 2.28}, "neighbours": {"In1": "4 F (1 at 2.28, 1 at 2.42 and 2 at 2.74 Å, the nearest two 75° apart) [InF₄, all to one side, with angles of 72, 75, 93 and 140°; 1 more F at 3.00 Å]", "In2": "4 F at 2.38 to 2.71 Å [InF₄, all to one side, with angles of 60 to 109°; 1 more F at 3.06 Å]", "Hf": "6 F (2 at 1.97, 1 at 1.99 and 3 at 2.03 Å) [HfF₆ octahedron, angles 84 to 94°]", "F1": "3 In (1 at 2.28 and 2 at 2.38 Å)", "F2 and F4": "1 Hf at 2.03 Å and 2 In at 2.52 to 2.71 Å", "F3": "1 Hf at 1.99 Å and 1 In at 2.42 Å (Hf–F–In 142°)", "F5": "1 Hf at 1.97 Å and 1 In at 2.74 Å (Hf–F–In 118°)"}, "shortest_distances_of_other_pairs_Å": {"In–In": 3.74, "In–Hf": 3.82}, "lowest_mixture_of_other_formulas": [{"formula": "InHf3F15", "space_group": "R-3c", "share_of_atoms": 0.576, "formation_energy_eV_per_atom": -3.855, "structure_is_by_analogy": true}, {"formula": "InF3", "space_group": "Pnma", "share_of_atoms": 0.242, "formation_energy_eV_per_atom": -2.841, "structure_is_by_analogy": true}, {"formula": "In", "share_of_atoms": 0.182}], "energy_above_that_mixture_meV_per_atom": 85}, "notes_on_the_results": {"notes": ["DFT reaches this structure both by itself and after a learned potential has taken the relaxation's first steps. Its relaxation looked for no distortion of lower symmetry, except any that an order of spins or orbitals brings. A separate calculation of its harmonic phonons, in the same method, gave an imaginary mode. That may mean that the crystal would distort at 0 K. These values are for the structure as given.", "The crystal's relaxation moved far from the starting structure.", "Through its 4 F, In1 shares corners with 2 In (In–F–In 128°) and 3 Hf. Through its 4 F, In2 shares an edge with 1 Hf, and corners with 5 In (In–F–In 103 to 128°) and 1 Hf. Through its 6 F, Hf shares edges with 2 In, and corners with 5 In.", "The strongest bonds, judged by their lengths, form layers, and the shortest contact between those is In–F at 3.06 Å.", "The InF₃ in the mixture lies 9 meV per atom below a measured form, which is in space group R-3c (COD 1535574).", "No moments survive from a start with parallel spins.", "The band gap is indirect, from the zone-boundary point k = (0.5, 0.5, 0) to a point near k = (0.96, 0, −0.35). The least direct gap lies at a point near k = (0.82, 0, −0.23). Here k is in the reciprocal axes of the conventional cell."]}, "run_times": {"relaxation_and_ground_state": ["The learned potential PET-MAD, first guess at the structure, which DFT may not use (11 atoms): 16 s on 4 vCPUs (AMD EPYC).", "r²SCAN+rVV10 single point, 3 runs (11 atoms): from 9 s (36 k-points) to 18 s (45 k-points, spin-polarised) on 4 vCPUs (AMD EPYC), summing to 44 s.", "r²SCAN+rVV10 relaxation, 2 runs (11 atoms): 11 s (192 k-points, 2 steps) and 14 s (45 k-points, 8 steps) on 16 vCPUs (AMD EPYC).", "r²SCAN+rVV10 relaxation, 2 runs (11 atoms, 32 k-points): 14 s (4 steps) and 29 s (8 steps) on 4 vCPUs (AMD EPYC).", "r²SCAN+rVV10 single point with band energies (11 atoms, 45 k-points, bands at 107 k-points): 10 s on 16 vCPUs (AMD EPYC).", "r²SCAN+rVV10 single point with band energies, 3 runs (11 atoms, 45 k-points): from 12 s (bands at 15 k-points) to 22 s (bands at 47 k-points) on 4 vCPUs (AMD EPYC), summing to 47 s.", "r²SCAN+rVV10+SOC single point with band energies (11 atoms, 36 k-points, bands at 14 k-points): 13 s on 16 vCPUs (AMD EPYC).", "Together these used 23 vCPU-minutes."]}}